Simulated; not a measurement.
{"formula": "TaNiIrGa", "space_group": "I-4m2", "property": "magnetic moments under pressure", "method": {"name": "r²SCAN, from cells of slightly less and more volume with the shape and atoms relaxed, at 0 K", "program": "dft", "known_error": "In our tests of r²SCAN on three strongly magnetic metals, the net moment's fall with pressure was within 12% of the measured one in two of them, but three times too small in YFe₂, and in 29 crystals whose d ln m/d ln V was 1 or more, another meta-GGA found no magnetic order in half, and typically differed by a factor of two in the rest."}, "notes": ["The values leave out spin–orbit coupling.", "The remaining notes are on the crystal's structure and ground state.", "r²SCAN can give a metal moments that are too large, or that the real one lacks, and can choose the wrong order."], "structure": {"cell": {"a": 4.017, "c": 7.048}, "sites": [["Ta", "2a", 0, 0, 0], ["Ni", "2c", 0, 0.5, 0.25], ["Ir", "2d", 0, 0.5, 0.75], ["Ga", "2b", 0, 0, 0.5]], "relaxed_in": "r²SCAN", "starting_structure": "a calculated one from the Alexandria database"}, "values": {"log_moment_slope_with_log_volume": 0.58, "hydrostatic_bulk_modulus_GPa": 234}, "ground_state": {"method": "r²SCAN", "program": "dft", "energy_above_hull_meV_per_atom": 34, "magnetic_order": "ferromagnetic"}, "notes_on_the_results": {"notes": ["With 2% less and more volume (steps of 0.02 in ln V), and the shape and atoms relaxed, in the same magnetic order, the pressure changes by +4.87 and −4.47 GPa, which is a bulk modulus of 234 GPa. Each 1% of volume changes a by 0.41% and c by 0.19%.", "The integral of the spin density's size, which is 0.29 μB per atom, changes by −1.26% when squeezed and by +1.07% when stretched, so d ln m/d ln V is 0.58. The net moment changes by −0.009 and +0.007 μB per formula unit."]}, "run_times": {"this_property": ["r²SCAN relaxation in a fixed cell, 7 runs (4 atoms, 3,888 k-points, spin-polarised, 1 step): 10 to 35 s each on 16 vCPUs, summing to 2.5 min."]}}